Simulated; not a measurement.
{"formula": "Ag8Se6S", "space_group": "Pm-3", "property": "electric field gradients and quadrupole couplings", "method": {"name": "r²SCAN+rVV10", "program": "dft", "known_error": "In our tests on 74 crystals, 83 quadrupole couplings of various elements lay typically 10% from the measured ones, and within 25% four times in five, though small ones can be far off."}, "notes": ["The gradients are for atoms at rest. Vzz is the tensor's principal value of largest size.", "The remaining notes are on the crystal's structure and ground state.", "r²SCAN+rVV10 puts Cu's and Ag's filled d levels too high, so such a compound's gap is typically 0.6 to 1.1 eV too narrow, and can close."], "structure": {"cell": {"a": 7.115}, "sites": [["Ag", "8i", 0.2169, 0.2169, 0.2169], ["Se", "6f", 0.33, 0, 0.5], ["S", "1a", 0, 0, 0]], "relaxed_in": "r²SCAN+rVV10", "starting_structure": "a calculated one from the Alexandria database"}, "values": {"sites": {"Ag": {"Vzz_1e21_V_per_m2": 0.43, "asymmetry": 0.0, "Vzz_axis": "along ⟨111⟩ (towards a neighbouring S)"}, "Se": {"Vzz_1e21_V_per_m2": 46.8, "asymmetry": 0.32}, "S": {"Vzz_1e21_V_per_m2": 0.0}}}, "ground_state": {"method": "r²SCAN+rVV10", "program": "dft", "energy_above_hull_meV_per_atom": 92, "magnetic_order": "none"}, "notes_on_the_results": {"notes": ["Among the atoms of Ag, Vzz lies along 4 different directions.", "By Löwdin's projections, Ag's d orbitals hold 9.89 electrons, and dxy + dx²−y² − (dxz + dyz)/2 − dz² is −0.01, with z along the axis of Vzz. These counts move charge from anions to cations, so they compare only between sites with like neighbours, and to about 0.03 electron. A positive imbalance makes Vzz more positive, but uneven p orbitals, which aren't counted, often outweigh it."]}, "run_times": {"this_property": ["r²SCAN+rVV10 single point with electric field gradients (15 atoms, 108 k-points): 24 s on 4 vCPUs (Intel Xeon).", "r²SCAN+rVV10 single point (15 atoms, 108 k-points): 42 s on 4 vCPUs (Intel Xeon).", "Together these used 4.4 vCPU-minutes."]}}